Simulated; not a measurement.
{"formula": "Sc2MgGa2", "space_group": "P4/mbm", "property": "core-level binding energy in X-ray photoemission", "of": {"line": "Ga 2p3/2"}, "method": {"name": "HSE06 without the valence electrons' spin–orbit coupling, with a core electron lifted to the Fermi level on one atom in a supercell of 40 atoms, and the valence electrons relaxed (ΔSCF)", "program": "dft", "known_error": "In our tests without moments, this calculation in HSE06 put 15 measured lines of elements past Ti too low by 0.4 to 2.8 eV, so only differences between one element's crystals should be set against measurements."}, "notes": ["The energies are the calculation's own, with no measured line to set their scale. In the supercell, the DFT code's search for a lower state of the electrons was off. Satellites, vibrations and surfaces are left out."], "structure": {"cell": {"a": 7.135, "c": 3.907}, "sites": [["Sc", "4g", 0.1732, 0.6732, 0], ["Mg", "2b", 0, 0, 0.5], ["Ga", "4h", 0.3754, 0.8754, 0.5]], "relaxed_in": "r²SCAN", "starting_structure": "a measured one from the Crystallography Open Database"}, "values": {"binding_energy_from_the_fermi_level_eV": 1112.77, "counted_from": "the Fermi level"}, "ground_state": {"method": "r²SCAN", "program": "dft", "energy_above_hull_meV_per_atom": 0, "magnetic_order": "none"}, "notes_on_the_results": {"notes": ["The same calculation in plain r²SCAN gives 1118.19 eV. Part of that difference is the core's own, and alike in all of the element's crystals."]}, "run_times": {"this_property": ["HSE06 single point (10 atoms, 108 k-points): 25 s on 16 vCPUs (AMD EPYC).", "HSE06 ΔSCF core-level binding energy from a ground state and a spin-polarised core-hole run (40 atoms, 3×3×3 k-mesh): 40 min on 32 vCPUs (AMD EPYC).", "r²SCAN single point (10 atoms, 108 k-points): 8 s on 4 vCPUs (AMD EPYC).", "r²SCAN ΔSCF core-level binding energy from a ground state and a spin-polarised core-hole run (40 atoms, 3×3×3 k-mesh): 72 s on 16 vCPUs (AMD EPYC).", "Together these used 22 vCPU-hours."]}}